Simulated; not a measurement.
{"formula": "C28H14Cl2N4", "space_group": "P-1", "property": "refractive index and optical absorption", "method": {"name": "r²SCAN+rVV10 by independent particles, moved to HSE06's gap, without excitons, local fields, phonons or spin–orbit coupling", "program": "dft", "known_error": "In our tests on three crystals of molecules or rare-gas atoms the refractive index was 6 to 9% too high, partly because their relaxed cells are denser than the measured ones."}, "notes": ["Local fields, which are strong in a molecule or a molecular ion, would lower the index most along its bonds, and can halve the birefringence.", "The onsets rest on HSE06's gap, which is too narrow in such crystals, and leave out excitons, which lower a real edge and so take back much of that error, or reverse it. In our two tests, that gap lay 0.3 and 0.4 eV above the measured edge of absorption.", "Coordinates of k are in the reciprocal axes of the conventional cell."], "caution": "The crystal's structure or ground state is in some doubt; see the notes after the results.", "values": {"refractive_index_at_long_wavelengths": 3.04, "electronic_permittivity": 10.0, "refractive_index_at_589_nm": 3.27, "refractive_index_at_589_nm_by_polarisation": {"at 16° from a": 1.29, "at 40° from b": 2.52, "at 16° from c": 5.97}, "birefringence_at_long_wavelengths": 2.087, "birefringence_at_589_nm": 4.672, "abbe_number": null, "onset_of_direct_absorption_at_1_per_μm_eV": 0.39, "onset_above_band_gap_eV": 0.01, "onset_of_direct_absorption_at_10_per_μm_eV": 0.59, "direct_absorption_at_589_nm_per_μm": 26, "efficiency_of_an_ideal_solar_cell_0.5_μm_thick_by_direct_absorption_percent": 6.1}, "structure": {"cell": {"a": 7.16, "b": 7.974, "c": 9.803, "alpha": 67.23, "beta": 78.04, "gamma": 86.92}, "sites": [["C", "2i", 0.0051, 0.2426, 0.242], ["C", "2i", 0.0263, 0.9514, 0.8719], ["C", "2i", 0.0678, 0.1709, 0.9816], ["C", "2i", 0.0944, 0.1252, 0.8593], ["C", "2i", 0.2347, 0.756, 0.3973], ["C", "2i", 0.2826, 0.7306, 0.2616], ["C", "2i", 0.2924, 0.9131, 0.4062], ["C", "2i", 0.3694, 0.6878, 0.9711], ["C", "2i", 0.3885, 0.8625, 0.1311], ["C", "2i", 0.4057, 0.0467, 0.2797], ["C", "2i", 0.4176, 0.6658, 0.8338], ["C", "2i", 0.434, 0.8399, 0.988], ["C", "2i", 0.4536, 0.0231, 0.1398], ["C", "2i", 0.47, 0.2049, 0.2897], ["H", "2i", 0.118, 0.3023, 0.9704], ["H", "2i", 0.1478, 0.6539, 0.4953], ["H", "2i", 0.2321, 0.6069, 0.2583], ["H", "2i", 0.2522, 0.9369, 0.5099], ["H", "2i", 0.2808, 0.5836, 0.0659], ["H", "2i", 0.3666, 0.5458, 0.8245], ["H", "2i", 0.4293, 0.2218, 0.3965], ["N", "2i", 0.0505, 0.3788, 0.2468], ["N", "2i", 0.0526, 0.9141, 0.749], ["Cl", "2i", 0.2145, 0.2716, 0.6866]], "relaxed_in": "r²SCAN+rVV10", "starting_structure": "a measured one from the Crystallography Open Database"}, "ground_state": {"method": "r²SCAN+rVV10", "program": "dft", "energy_above_hull_meV_per_atom": 317, "magnetic_order": "none"}, "notes_on_the_results": {"notes": ["Every transition is moved up by 0.18 eV, which makes the least direct gap 0.39 eV, as in HSE06. That is also its band gap, to within 0.02 eV.", "The transition across r²SCAN+rVV10's least direct gap, at the zone-boundary point k = (0, 0, 0.5), is weak: its Kane energy 2|p|²/m is 0.37 eV, as a mean over polarisations. The first transition at that point whose mean Kane energy is 1 eV or more lies 1.48 eV higher.", "Some polarisation reaches 1 per μm at 0.39 eV, and each has done so by 2.01 eV. But they don't all reach it at once until 3.55 eV.", "Up to 7 eV, the mean ε₂, smoothed by 0.1 eV, has 5 peaks, of which the lowest in energy and the most prominent are 11 at 0.5 eV, 11 at 2.1 eV, 3.3 at 3.6 eV and 5.1 at 5.3 eV.", "Light of 589 nm lies above the direct gap, so the index there is the real part of a complex one, which we haven't tested and which can change fast with the wavelength. The mean index doesn't rise from 656 nm to 486, where it is 2.75 and 1.66, so it has no Abbe number.", "The mean indices, the absorption, its onsets and the efficiency are from n and k averaged over the three principal polarisations, whose permittivities are the eigenvalues of the complex tensor. The electronic permittivity is the mean of those eigenvalues in the static limit, and so needn't be the mean index squared. At 589 nm the three polarisations have indices of 1.30, 2.53 and 5.97, and coefficients 4πk/λ of 0.64, 2.8 and 76 per μm. The onsets that are given for single polarisations are for linear ones, which needn't be these. Where the polarisations differ much, a real film or powder can be far from their mean, depending on its grains' size and orientation.", "Sunlight (AM1.5G) offers 67.2 mA/cm² above the band gap of 0.38 eV, of which a film 500 nm thick on a mirror, with no reflection at its front, absorbs 50.0. With only the radiative loss of a perfect absorber with that gap, a film's efficiency would be 6.1%.", "At photon energies where a polarisation has a negative ε₁ and an ε₂ under 0.05, it reflects light and hardly absorbs it, so its k counts as zero in the absorption, the onsets and the efficiency. That holds for a uniform film, and for these smeared lines, which have no far tails. Lines with tails could absorb much of that light, and so could a film of very fine grains, unless all three ε₁ are negative. Counting that k would raise the efficiency from 6.1 to 6.5%.", "The remaining notes are on the crystal's structure and ground state.", "Its volume ends 6% smaller than in the measured structure from which it began. The calculation leaves out thermal and zero-point expansion.", "In r²SCAN+rVV10, a gap as narrow as this crystal's is often half the real one, or less."]}, "run_times": {"this_property": ["HSE06 single point with band energies, 2 runs (48 atoms, 36 k-points, bands at 7 k-points): 43 to 44 s each on 32 vCPUs (Intel Xeon).", "r²SCAN+rVV10 single point with independent-particle optics (48 atoms, 84 k-points, 200 bands, k·p interpolation between the k-points): 46 s on 16 vCPUs (AMD EPYC).", "r²SCAN+rVV10 single point with independent-particle optics (48 atoms, 84 k-points, 1 k-point for the optics, 54 empty bands): 43 s on 16 vCPUs (Intel Xeon).", "Together these used 70 vCPU-minutes."]}}